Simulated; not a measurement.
{"formula": "Mg2PaPuO8", "space_group": "Cmmm", "property": "altermagnetism and spin splitting", "method": {"name": "r²SCAN", "program": "dft", "known_error": "Its classing of a given order agreed with a second analysis for all 137 antiferromagnets in our tests, so it is as sure as the calculated order and structure."}, "notes": ["These values belong to the calculated collinear order, which may well not be the real one, and another order would have others.", "In the calculated order, spins are opposed in half of the Pu–Pu pairs at 4.67 Å and in all at 6.59 Å. The real crystal's pattern can be another.", "The values leave out spin–orbit coupling.", "The remaining notes are on the crystal's structure and ground state.", "Few compounds of Pa have been made, so a missing competing phase is likelier than usual.", "A partly filled 5f shell has several states in r²SCAN, and a calculation can end in one that is up to 0.1 eV per atom above the lowest, with another gap and another ranking of the magnetic orders.", "The moments on plutonium are the spins alone, without the orbital moment, which opposes the spin and is usually as large or larger. The real moments on plutonium, and their order, may be quite different, or they may vanish.", "r²SCAN puts the filled 5f levels of plutonium too high and the empty ones too low, so the real gap may be much wider than r²SCAN's, as it was by 1.5 to 2 eV in our tests of three dioxides.", "With spin–orbit coupling a gap in r²SCAN is usually too narrow, so it needn't be nearer the real one than the gap without.", "r²SCAN can choose the wrong magnetic order, or give one to a crystal that really has none."], "structure": {"cell": {"a": 6.589, "b": 6.628, "c": 6.948}, "sites": [["Mg", "4k", 0, 0, 0.2429], ["Pa", "2b", 0.5, 0, 0], ["Pu", "2c", 0.5, 0, 0.5], ["O", "4g", 0.1942, 0, 0], ["O", "4h", 0.2125, 0, 0.5], ["O", "8n", 0, 0.3051, 0.2699]], "relaxed_in": "r²SCAN", "starting_structure": "a calculated one from the Alexandria database"}, "values": {"is_altermagnet": false, "largest_spin_moment_within_a_sphere_μB": 1.09}, "ground_state": {"method": "r²SCAN", "program": "dft", "energy_above_hull_meV_per_atom": 51, "magnetic_order": "antiferromagnetic"}, "notes_on_the_results": {"notes": ["It isn't an altermagnet, since a translation takes one spin's atoms to the other's, which makes the two spins' bands the same at every k-point. None of the orders that were searched is one."]}}